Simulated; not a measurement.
{"formula": "Ga2SnGeS6", "space_group": "Fdd2", "property": "an insulator's band gap by Slater's half-occupation idea, a semilocal stand-in for GW", "method": {"name": "the DFT-1/2 method, starting from the crystal as relaxed in r²SCAN+rVV10", "program": "VASP 6.6.1; Quantum ESPRESSO 7.5 for the free atoms' tabulated potentials", "run_in": "PBEsol-1/2", "in_general": "Ferreira, Marques and Teles's method (2008) adds to PBEsol the change in an atom's potential on losing half an electron, cut off to give the widest gap. It is self-consistent, without spin–orbit coupling. Against Tran and Blaha's measured gaps (2017), ours average 0.3 eV too wide for 32 semiconductors (at worst 1.0), and too narrow for five wide-gap oxides (0.5), seven wide-gap halides (1.0), and copper(I) oxide and halides (0.9). Quantum ESPRESSO's atomic code gives that change in the potential, and VASP the levels. Our own scripts trim the change, add it to the PAW data, choose the shells and radii, and find the band edges.", "caveats": ["Its base functional and its rule for d shells were kept here partly because the alternatives overshot measured gaps further, and this crystal may have been among those compared."]}, "values": {"band_gap_in_PBEsol-1/2_in_eV": 1.88, "excess_of_the_least_direct_gap_over_the_band_gap_in_PBEsol-1/2_in_eV": 0}, "structure": {"cell": {"a": 7.167, "b": 45.27, "c": 11.646}, "sites": [["Ga", "16b", 0.0075, 0.1844, 0], ["Ga", "16b", 0.0268, 0.1336, 0.2306], ["Sn", "16b", 0.04, 0.3256, 0.0976], ["Ge", "8a", 0, 0, 0.3129], ["Ge", "8a", 0, 0, 0.8022], ["S", "16b", -0.0021, 0.0397, 0.2031], ["S", "16b", 0.0135, 0.3695, 0.924], ["S", "16b", -0.0049, 0.1441, 0.8933], ["S", "16b", 0.0074, 0.2544, 0.1773], ["S", "16b", 0.0172, 0.0392, 0.6861], ["S", "16b", 0.0923, 0.1809, 0.1857]], "relaxed_in": "r²SCAN+rVV10", "starting_structure": "a calculated one from the Materials Project"}, "notes_on_the_results": {"notes": ["Band gap in PBEsol-1/2, by VASP, on the structure that r²SCAN+rVV10 gave: 1.88 eV, direct, at Γ.", "In plain PBEsol, the valence top's projection on the atoms' orbitals is 90% S p. Sn 5s held at least a quarter of the top at a later stage, once another shell had been corrected. Half an electron was taken from each of S 3p and Sn 5s.", "The radii were scanned on a coarser k-mesh, where plain PBEsol gives a gap of 1.15 eV. Each shell was scanned with the other kept shells corrected. With S 3p's potential cut off at 1.55, 1.81 and 2.12 Å, the gap is 1.77, 1.89 and 1.72 eV, against 1.14 without it, so 1.78 Å was taken, at the peak of a curve through those. With Sn 5s's potential cut off at 1.01, 1.19 and 1.39 Å, the gap is 1.85, 1.89 and 1.88 eV, against 1.75 without it, so 1.24 Å was taken, at the peak of a curve through those.", "With the correction, the projection is 93% S p at the valence top, and 36% Ge s, 35% S p and 10% S s at the conduction bottom.", "Band gap in r²SCAN+rVV10 itself, by our DFT code in the ground state: 1.51 eV, direct, at Γ."]}, "run_times": {"this_calculation": ["VASP, PBEsol-1/2 ground state and band-edge search, with the coarser runs that choose the correction (40 atoms, 15 k-points): 89 min on 16 vCPUs (AMD EPYC)."]}}